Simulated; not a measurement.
{"formula": "P2Te2O9", "space_group": "Cc", "property": "point defect", "of": {"defect": "Sn on Te's site", "site": ["Te", "4a", 0.0252, 0.4697, 0.0574]}, "method": {"name": "DD-RSH-CAM supercell at one k-point, with the atoms held where r²SCAN left them after a search in PBEsol, and corrected for its size", "program": "VASP 6.6.1, with our DFT code for the band gap and the permittivities, and pydefect 0.10.1 for the correction", "known_error": "This sort of defect wasn't checked systematically, but donors' levels deeper than 0.1 eV were 0.4 eV from measured ones on average, and anion vacancies' 0.2 eV."}, "notes": ["Charges from 0 to −2 were calculated, in a supercell of 78 atoms whose images lie 10.6 Å apart. There, at one mean-value k-point, away from Γ, VASP relaxed nine defect structures with PBEsol, and then, with r²SCAN, the best at each charge that the defect held. A relaxation stops, often at its first step in the second functional, once it is predicted to gain under 4 meV more in the first or 8 meV in the second, and that gain is counted. One that runs out of steps may have up to 50 meV left. The size correction (after Kumagai and Oba) uses a static permittivity of 12.9 to 19.0 by axis. Of two sites it is on the one that is lowest at a charge of −2, by 0.32 eV in PBEsol. Its other charges were started only there, and on another site its levels may differ.", "Only the nearest neighbours are listed, so longer bonds may be left out.", "The remaining notes are on the crystal's structure and ground state.", "The gap in r²SCAN is typically 20 to 30% too narrow, by our tests.", "With spin–orbit coupling a gap in r²SCAN is usually too narrow, so it needn't be nearer the real one than the gap without."], "caution": "Some of these results are doubtful; see the notes after them.", "values": {"host_band_gap_eV": 6.51, "stable_charges": [0, -1, -2], "further_charges_may_be_stable": true, "transition_levels": [{"charges": "0/-1", "above_valence_band_eV": 4.33, "below_conduction_band_eV": 2.18}, {"charges": "-1/-2", "above_valence_band_eV": 4.33, "below_conduction_band_eV": 2.18}]}, "structure": {"cell": {"a": 5.373, "b": 13.675, "c": 9.606, "beta": 103.4}, "sites": [["P", "4a", 0, 0.0971, 0], ["P", "4a", 0.0588, 0.1832, 0.5913], ["Te", "4a", 0.0252, 0.4697, 0.0574], ["Te", "4a", 0.256, 0.2104, 0.2947], ["O", "4a", 0.0051, 0.2039, 0.9519], ["O", "4a", 0.0103, 0.1909, 0.4268], ["O", "4a", 0.0411, 0.2831, 0.6618], ["O", "4a", 0.0736, 0.0934, 0.1651], ["O", "4a", 0.1932, 0.0352, 0.9415], ["O", "4a", 0.2297, 0.4455, 0.4416], ["O", "4a", 0.3296, 0.1407, 0.6469], ["O", "4a", 0.3566, 0.3842, 0.1314], ["O", "4a", 0.4754, 0.1082, 0.3872]], "relaxed_in": "r²SCAN", "starting_structure": "a measured one from the Crystallography Open Database"}, "ground_state": {"method": "r²SCAN", "program": "our DFT code", "energy_above_hull_meV_per_atom": 0, "magnetic_order": "none"}, "notes_on_the_results": {"notes": ["VASP then ran DD-RSH-CAM on three of the defect's structures and on the perfect cell, with the atoms held. Those are the states that were stable in r²SCAN or might become so, and the hybrid hasn't tested any other charge. The valence-band top is the perfect cell's highest level, moved by r²SCAN's step from its k-point to the true top, and the gap of 6.5 eV is DD-RSH-CAM's by our DFT code. These values leave out spin–orbit coupling, which narrows the ground state's gap by 0.14 eV. DD-RSH-CAM's share of exact exchange falls from 100% at short range to 27% at long range, which is the inverse of the crystal's electronic permittivity, and is half way between at 0.4 Å.", "As the Fermi level rises through the gap, the defect's charge goes from 0 to −1, then −2. (0/−1) lies 4.33 eV above the valence-band top and 2.18 eV below the conduction-band bottom. (−1/−2) lies 4.33 eV above the valence-band top and 2.18 eV below the conduction-band bottom. No positive state was found to be stable in the gap.", "Counting from the valence-band top, the study from r²SCAN's energies, in HSE06's gap of 5.1 eV, has (0/−1) at 3.21 eV; (−1/−2) at 3.27 eV. That puts (0/−1) 1.86 eV and (−1/−2) 1.80 eV below HSE06's conduction-band bottom.", "At a charge of −2, it has 5 O at 2.19 to 2.41 Å, where Te had 5 O at 1.92 to 2.13 Å, and lies 0.3 Å off the site. At a charge of −1, with one unpaired electron and 60% of the atoms' spin on one Sn, it has 5 O at 2.05 to 2.18 Å, where Te had 5 O at 1.92 to 2.13 Å. At a charge of 0, it has 5 O at 1.95 to 2.04 Å, where Te had 5 O at 1.92 to 2.13 Å, and lies 0.3 Å off the site.", "At a charge of −2, DD-RSH-CAM leaves a force of 1.0 eV/Å, net of any in the perfect cell, on an atom, so that state might gain up to some tenths of an eV by relaxing.", "No run was made at a positive charge, since the search stops where PBEsol shows no level of the defect's own for more holes, so such a state isn't ruled out.", "The charge −1 is stable by only 0.01 eV, which is within this method's error, so it may not be stable at all. In our tests on nine oxides of Zn, Cd or main-group metals, DD-RSH-CAM's gap was always wider than the measured one, by 0.7 eV on average. So this gap may be too wide, and levels may lie nearer one edge or both than is given."]}, "run_times": {"this_property": ["Our DFT code, r²SCAN DFPT permittivity and Born charges with their ground state (26 atoms, 30 k-points, further k-points of its own for the field's response): 25 s on 16 vCPUs (AMD EPYC).", "Our DFT code, RPA@r²SCAN dielectric matrix at one q-point with its ground state (26 atoms, 3 k-points, 1,432 empty bands, 150 eV screening cutoff): 82 s on 16 vCPUs (AMD EPYC).", "Our DFT code, DD-RSH-CAM single point (26 atoms, 20 k-points): 2.5 min on 16 vCPUs (AMD EPYC).", "Our DFT code, DD-RSH-CAM's screened stand-in single point with band energies (26 atoms, 20 k-points, bands at 2 k-points): 2.5 min on 16 vCPUs (AMD EPYC).", "Our DFT code, r²SCAN single point (26 atoms, 30 k-points): 17 s on 4 vCPUs (AMD EPYC).", "Our DFT code, HSE06 single point with band energies (26 atoms, 20 k-points, bands at 2 k-points): 90 s on 16 vCPUs (AMD EPYC).", "Our DFT code, r²SCAN single point with band energies (26 atoms, 75 k-points, bands at 4 k-points): 15 s on 16 vCPUs (AMD EPYC).", "Our DFT code, r²SCAN DFPT Γ-point phonons, permittivity and Born charges with their ground state (26 atoms, 30 k-points, further k-points of its own for the field's response): 74 s on 16 vCPUs (AMD EPYC).", "pydefect, finite-size charge corrections, 10 runs: 2 to 3 s each on 4 vCPUs, summing to 23 s.", "Its runs, timed or not, include those on the perfect crystal, and the semilocal search for the defect's structures."]}}